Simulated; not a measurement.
{"material": "amorphous Zn₆₇Ga₂₆In₇ oxide", "nominal_atomic_percent": {"Ga": 12.01, "In": 3.23, "O": 53.81, "Zn": 30.95}, "how_its_cells_were_made": "The learned potential PET-MAD-S 1.6 cooled 6 melts of about 102 atoms (starting temperature 3000 to 3400 K) at 66 to 75 K/ps, with its pressure corrected to DFT's, to 45% of their starting temperature, and then to 300 K in a few ps. VASP, in r²SCAN+rVV10 without spin, then relaxed each glass's atoms and volume at 0 K. Springs kept the hot anions from pairing. So fast a quench leaves more disorder than a real glass has, and the composition may really crystallise or unmix.", "cell": "Number 5 of 6. One cell's values scatter about the glass's.", "atoms_in_the_cell": {"Ga": 12, "In": 4, "O": 55, "Zn": 31}, "structure": {"method": "A learned potential's quench, last relaxed in r²SCAN+rVV10 by our DFT code.", "cubic_cell_side_angstrom": 10.864, "positions_angstrom": {"Ga": [[1.19, 8.81, 9.96], [7.77, 8.89, 10.21], [3.39, 8.01, 3.32], [5.83, 7.97, 1.47], [7.43, 10.75, 5.41], [0.3, 5.89, 10.83], [6.42, 4.76, 4.56], [4.53, 7.91, 9.57], [5.39, 6.23, 7.17], [9.7, 1.91, 7.34], [10.24, 10.08, 4.2], [5.7, 3.2, 9.65]], "In": [[1.24, 5.34, 2.82], [9.79, 9.74, 7.64], [5.56, 10.85, 2.78], [3.25, 2.41, 0.74]], "O": [[8.3, 0.62, 6.94], [5.07, 9.67, 1.07], [5.12, 0.17, 7.46], [0.62, 0.47, 3.9], [5.19, 6.67, 10.73], [4.93, 3.74, 4.87], [3.61, 0.73, 10.25], [2.45, 10.67, 6.87], [10.42, 5.62, 4.15], [6.5, 1.44, 9.85], [10.8, 2.65, 6.02], [5.88, 3.08, 7.8], [8.38, 10.17, 0.47], [9.69, 2.94, 3.0], [5.94, 6.39, 5.39], [2.77, 2.52, 7.69], [8.55, 8.48, 8.64], [1.35, 2.62, 10.82], [1.72, 3.33, 3.1], [6.8, 1.61, 1.97], [10.44, 9.14, 5.76], [2.3, 9.24, 2.46], [10.08, 8.7, 2.99], [6.04, 9.17, 9.5], [8.65, 0.14, 4.08], [7.9, 4.06, 5.47], [0.58, 8.55, 8.3], [3.85, 5.21, 7.12], [1.58, 7.17, 6.29], [0.15, 7.72, 0.16], [10.66, 0.68, 8.31], [6.85, 5.83, 8.24], [6.74, 8.93, 2.96], [4.3, 9.22, 4.43], [0.98, 10.32, 0.18], [4.35, 3.79, 1.93], [9.91, 6.1, 6.83], [9.18, 5.69, 9.98], [2.52, 6.52, 3.95], [7.16, 4.87, 2.87], [4.65, 7.0, 2.44], [3.08, 1.49, 4.88], [7.52, 7.6, 0.68], [1.08, 5.27, 9.25], [4.02, 3.73, 10.09], [8.85, 3.22, 8.2], [3.02, 8.71, 10.12], [10.42, 4.96, 1.42], [3.68, 0.9, 2.18], [4.6, 7.81, 7.72], [2.04, 5.81, 0.98], [9.55, 2.15, 0.04], [6.94, 4.01, 10.76], [5.96, 0.68, 4.69], [7.13, 9.07, 6.03]], "Zn": [[8.98, 3.79, 10.05], [7.93, 1.19, 0.35], [8.76, 6.55, 8.28], [1.71, 1.6, 6.3], [0.26, 1.07, 10.21], [5.95, 9.25, 7.51], [7.44, 4.18, 7.31], [10.83, 3.02, 1.31], [3.94, 5.59, 1.06], [4.24, 0.08, 5.66], [9.06, 4.89, 2.85], [8.26, 1.79, 3.18], [4.26, 3.31, 6.65], [3.36, 0.71, 8.36], [5.38, 10.82, 10.34], [8.45, 8.99, 2.07], [6.06, 8.16, 4.63], [6.66, 1.27, 7.86], [10.64, 7.2, 5.29], [0.56, 8.89, 1.67], [3.05, 10.16, 0.75], [0.34, 2.37, 4.07], [7.14, 5.94, 10.45], [6.27, 3.56, 1.73], [0.72, 6.45, 7.86], [3.63, 2.99, 3.67], [9.8, 4.49, 5.7], [1.85, 8.95, 6.76], [3.01, 6.03, 5.68], [2.31, 3.82, 9.09], [2.44, 0.17, 3.49]]}}, "density": {"method": "The volume that VASP's r²SCAN+rVV10 gave after the learned potential's quench.", "known_error": "It was 4% from the measured density (root mean square) in 45 oxide glasses and dense films.", "g_per_cm3": 5.44}, "thermal_conductivity": {"method": "Calculated by the harmonic theory of Allen and Feldman, in r²SCAN+rVV10 without spin, by our plane-wave PAW DFT code. That relaxed the cell's atoms again at its volume, to 0.003 eV/Å, and found its force constants by perturbation theory, at 500 eV and Γ. They were interpolated to 4×4×4 wavevectors, with the long-ranged forces of the Born charges. A mode's diffusivity sums its couplings to the others by the heat flux, and we gave that sum's delta function a Gaussian's standard deviation of 0.92 meV, which is four spacings of the lower half of the modes. The modes have Bose–Einstein statistics, and the structure is frozen at every temperature. Anharmonicity, the long free paths of sound waves, any electrons' heat and a film's interfaces are left out.", "known_error": "It usually reads low, and it failed its check on films. For about 55 bulk oxide glasses at room temperature, it gave a median 0.8 of the measured value, and 0.65 to 1.1 for eight in ten. About a quarter of those were measured as diffusivities, which we multiplied by our own heat capacities. For 19 oxide and nitride films the median was 0.8 too, but that range was 0.5 to 1.6, and it predicted the changes between one laboratory's films no better than assuming none. In–Zn and In–Ga–Zn oxides read 0.45 to 0.75, and no oxide of Hf or Zr could be checked. Other temperatures are nearly unchecked, and the cold values can be much lower still, as Si₃N₄'s was at 100 K.", "at_300_k_w_per_m_k": 0.749, "along_x_y_and_z_at_300_k_w_per_m_k": [0.718, 0.709, 0.82], "by_temperature_w_per_m_k": {"100 K": 0.467, "150 K": 0.586, "200 K": 0.662, "250 K": 0.714, "300 K": 0.749, "400 K": 0.792, "500 K": 0.815, "600 K": 0.828}}, "dielectric_response": {"method": "Perturbation theory in r²SCAN+rVV10 by our DFT code, on a shifted 2×2×2 mesh, with the ions' part from the harmonic modes at Γ. One soft mode can dominate that part in a cell.", "known_error": "These weren't themselves checked against measurements. In 356 oxide cells both constants were a median 2% above those of a method in VASP, whose static constant erred by about 25% against measured oxides. That one was 1.6 to 1.8 times too high for five of nine films with much La or Zr, and only 0.4 to 0.6 of the four highest measured constants, those of Nb₂O₅, SrTa₂O₆, LaLuO₃ and a bismuth borate.", "electronic_dielectric_constant": 3.95, "static_dielectric_constant": 13.4, "mean_born_charges_e": {"Ga": 2.76, "In": 3.09, "O": -2.0, "Zn": 2.08}}, "run_times": ["r²SCAN+rVV10 relaxation, perturbation theory with a field and Allen–Feldman sums in our DFT code (102 atoms): 631 s on 16 vCPUs (AMD EPYC)."]}